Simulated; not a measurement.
{"formula": "BaMgO2", "space_group": "Cmcm", "property": "point defect", "of": {"defect": "La on Ba's site"}, "method": {"name": "r²SCAN supercell at one k-point, searched from several starting structures in PBEsol, relaxed in VASP, given its energies by single points in our DFT code, corrected for its size, and set against HSE06's band edges", "program": "VASP 6.6.1 for the supercells' structures, with our DFT code for their energies, our DFT code for the band edges and the permittivity, and pydefect 0.10.1 for the correction", "known_error": "Twenty donors' levels were 0.15 eV from measured ones on average, but the seven deeper than 0.1 eV were 0.4 off and the worst 1.4; formation energies were 0.5 eV off for Schottky and Frenkel pairs, nearly all in halides, and a like calculation of neutral oxygen vacancies was 0.8 eV off. All those tests but the oxygen vacancies' had VASP's energies for the supercells, and not our DFT code's. The cells weren't relaxed again in our DFT code, which would usually change the energies only slightly."}, "notes": ["Charges from +1 to −1 were calculated, in a supercell of 48 atoms whose images lie 10.0 Å apart. There, at one mean-value k-point, away from Γ, VASP relaxed ten defect structures with PBEsol, and then, with r²SCAN, the best at each charge that the defect held. A relaxation stops, often at its first step in the second functional, once it is predicted to gain under 4 meV more in the first or 8 meV in the second, and that gain is counted. One that runs out of steps may have up to 50 meV left. The size correction (after Kumagai and Oba) uses a static permittivity of 13 to 21 by axis.", "The remaining notes are on the crystal's structure and ground state.", "The gap in r²SCAN is typically 20 to 30% too narrow, by our tests."], "caution": "Some of these results are doubtful; see the notes after them.", "values": {"host_band_gap_eV": 4.68, "stable_charges": [1, 0], "further_charges_may_be_stable": true, "transition_levels": [{"charges": "+1/0", "above_valence_band_eV": null, "below_conduction_band_eV": null}], "formation_energy_with_fermi_level_at_valence_band_top_eV": {"+1": -3.09, "0": null}, "formation_energy_with_fermi_level_in_mid_gap_eV": -0.74, "growth_for_these_energies": {"favours_the_defect": "most", "chemical_potentials_from_elements_at_0_K_eV": {"La": -1.06, "Ba": -0.06}, "in_equilibrium_with": ["the phases into which the crystal would decompose, in its place", "solid BaO from the Materials Project", "solid Ba₂O from our own calculations", "solid BaLa₂O₄ from the Materials Project"]}, "unpaired_electrons": {"+1": 0, "0": 1}}, "structure": {"cell": {"a": 3.484, "b": 12.075, "c": 5.985}, "sites": [["Ba", "4c", 0, 0.3717, 0.25], ["Mg", "4c", 0, 0.1039, 0.25], ["O", "4a", 0, 0, 0], ["O", "4c", 0, 0.6887, 0.25]], "relaxed_in": "r²SCAN", "starting_structure": "a calculated one from the Open Quantum Materials Database"}, "ground_state": {"method": "r²SCAN", "program": "our DFT code", "energy_above_hull_meV_per_atom": 72, "magnetic_order": "none"}, "notes_on_the_results": {"notes": ["Aligned by the mean electrostatic potential, HSE06's valence-band top lies 0.77 eV below r²SCAN's, and its conduction-band bottom 0.25 eV above r²SCAN's, whose gap is 3.66 eV with the supercell's settings. Unless it is said below, a deep level stays put while those edges move, so its depth changes by that edge's shift.", "The formation energies and levels are from single points in our DFT code with r²SCAN, at the same k-point, on the structures that VASP relaxed: the perfect cell's and the defect's at a charge of +1, and also as the trapped electron distorts it. The elements' energies are our DFT code's too, as the chemical potentials are. The structures, the spins, the orbitals that decide which states count and the relaxation that follows a capture are VASP's. So are r²SCAN's own gap and band edges above.", "It isn't known whether the defect can turn negative.", "At a charge of +1, it has 8 O at 2.49 to 3.19 Å and 3 Mg at 3.17 to 3.28 Å, where Ba had 8 O at 2.77 to 3.08 Å and 3 Mg at 3.23 to 3.30 Å. At a charge of 0 the defect has the localised electron. 54% of its orbital is on one La, with 26% in all on two Ba nearby. The La's 8 bonds to O, of 2.49 to 3.19 Å, change by between −0.13 and +0.15 Å.", "These energies put the crystal 72 meV per atom above its competing phases of other formulas, so it is taken as level with them, which narrows the chemical potentials' range or fixes them.", "The following capture's numbers are only for information, and aren't settled, since the energy of one of its two charges isn't. At a charge of 0 the defect can capture a hole from the valence-band top, which frees 4.19 eV. The atoms then move, by 2.3 amu^½ Å in mass-weighted distance, and give 0.97 eV to phonons, so the emission peaks at 3.22 eV. Of that relaxation, 0.46 eV is the correction for the cell's size, mostly for the ions' polarisation beyond it. The motion and its forces are only those within the cell. By the forces that set off that motion, the phonons' mean energy is 49 meV, and so the Huang–Rhys factor is 20. That makes the band 0.51 eV wide at half its height in the cold, and 0.60 eV at 300 K. The two states' parabolas cross 2.7 eV up, which is the classical barrier to capture without light. Any error in HSE06's gap passes into these energies.", "Where La has a partly filled d or f shell, its levels are less sure, since r²SCAN misplaces such a shell. At a charge of −1 the extra electrons spread widely from each of the search's usual starting structures that settled in PBEsol, whose conduction band lies too low. So four distorted starting structures were relaxed again at a k-point where that band lies 0.92 eV higher. None gave a settled structure with those electrons localised in the gap. A DX centre isn't ruled out.", "At a charge of 0 the electron settles on La, whose empty 4f levels r²SCAN puts too low, so that charge's energy and levels aren't settled.", "These numbers aren't settled, and are only for information. With the Fermi level at the valence-band top, the formation energy came out at 1.10 eV at a charge of 0. A localised carrier's energy is from an orbital of the distorted cell without it, and moves with its band edge from r²SCAN to HSE06. Counted from the valence-band top, the runs put the level (+1/0) at 4.19 eV.", "O₂ is taken as no richer than at 1000 K and 1 bar, and all else is at 0 K. With the Fermi level less than 3.09 eV above the valence-band top its energy is below zero, so it would form until it had pushed the Fermi level back. No growth is in equilibrium with so unstable a crystal. Its own atoms' chemical potentials are on average 0.07 eV higher than those that are used, and one element's may be many times that, which would shift the formation energies, but not the levels.", "Only the nearest neighbours are listed, so longer bonds may be left out. HSE06 often makes so wide a gap too narrow, by a few tenths of an eV or, in the widest, by over 2 eV, so levels may lie further from one edge or both than is given, and one just inside the true gap may be missed. The edges' error also passes into the formation energies of charged states, and of those with a shallow or localised carrier.", "Since r²SCAN puts La's 4f levels too low, the charge of 0 may not be stable at all.", "The remaining notes are on the crystal's structure and ground state.", "The crystal's relaxation began in space group Pnma with 16 atoms in the primitive cell, and ended within 0.03 Å of the higher symmetry of space group Cmcm.", "Another structure of this formula, one from the Materials Project in space group P3_121, lies 17 meV per atom below the crystal."]}, "run_times": {"this_property": ["Our DFT code, r²SCAN single point (8 atoms, 80 k-points): 7 s on 4 vCPUs (Intel Xeon).", "Our DFT code, HSE06 single point with band energies (8 atoms, 48 k-points, bands at 1 k-point): 15 s on 16 vCPUs (Intel Xeon).", "Our DFT code, r²SCAN single point with band energies (8 atoms, 162 k-points, bands at 4 k-points): 9 s on 4 vCPUs (Intel Xeon).", "Our DFT code, r²SCAN DFPT Γ-point phonons, permittivity and Born charges with their ground state (8 atoms, 80 k-points, further k-points of its own for the field's response): 12 s on 16 vCPUs (AMD EPYC).", "pydefect, finite-size charge corrections, 14 runs: 1 to 3 s each on 4 vCPUs (AMD EPYC), summing to 22 s.", "Our DFT code, r²SCAN single point, 3 runs (48 atoms, 1 k-point): from 9 s to 21 s (both of those: charged cell) on 4 vCPUs (Intel Xeon), summing to 49 s.", "Our DFT code, r²SCAN single point with band energies (8 atoms, 162 k-points, bands at 16 k-points): 13 s on 4 vCPUs (Intel Xeon).", "Its runs, timed or not, include those on the perfect crystal, and any on an element, but not those behind its hull of competing phases."]}}